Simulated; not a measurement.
{"step": "Ru(CH2CHCHCH2)(PhEt)* → Ru(PhEt)* + CH2CHCHCH2*", "covered_by": "H*, 20 in the cell, or 11.8 a nm²", "abbreviations": {"PhEt": "ethylbenzene, C8H10"}, "face": "Ru(10-15)", "about": "Part of a network of reactions for the thermal atomic layer deposition of Ru on itself. The slab was cut from the crystal at rev-vdW-DF2's lattice (a = 2.711, c = 4.276 Å), and is 7.2 Å thick, with its lowest 50% of atoms held. It has narrow (0001) terraces, between steps of both close-packed sorts. In rev-vdW-DF2's tests of this slab with Cl, CO and an adatom, a finer k-mesh than the energies' moved an energy of adsorption by up to 0.01 eV (0.6%), a wider cell (where the site was the same) by 0.01 eV (0.6%), and more held layers by 0.13 eV (7.0%), where the percentages are of those energies' mean size.", "method": "Plane-wave PAW DFT in our DFT code. rev-vdW-DF2 made the structures and vibrations, from starts that learned potentials proposed, and r²SCAN+rVV10, optB88-vdW and RPBE are single points on those structures. optB88-vdW is close kin to rev-vdW-DF2, so their agreement shows little. RPBE has no dispersion, so it binds large fragments too weakly, to the slab and to each other. A star marks what is adsorbed. Energies are electronic, with no zero-point energy unless they say so. PET-MAD ran with D3 dispersion. The slab is Ru100, with its lowest 50 atoms held, in a cell of 1.69 nm² by 25 Å, with a dipole correction. Its k-mesh is 2×2 shifted for structures and 2×2 shifted for energies, which are extrapolated from a Gaussian smearing of 0.2 eV. Each energy had a search for lower electronic states. rev-vdW-DF2's also tested for a magnet, and the other methods have spin only where it found one. In a bond or a structure the slab's atoms are marked (s) and the layer's (l), and z is from the slab's highest atom under the layer alone. Atoms count as bonded within 1.22 times the sum of their covalent radii plus 0.1 Å, and hollows of different stacking aren't told apart. Wavenumbers are with the slab held still, so by the reduced mass the stretch of a bond to one of its atoms is too low, by up to about half where that atom is much the lighter. The layer is held still too, so the stretch of a heavy atom's bond to one of its light atoms can be several times too low. The layer's copies are spectators, and whatever the equation names is added to them. Every structure has that same count, which stay whole on the slab but are arranged anew, and its energy is taken against the layer alone, as its own search arranged it, which needn't be the lowest way. What is added can squeeze the spectators into the rest of a small cell, which can cost more than on a wide face at this coverage. Only a metal atom that is added, bare or in a complex, may bond to spectators, and not if one of its ligands is their like. Any other bond to one counts as another species, and so as another step. Whether such a layer would form, or last at a process's temperature, isn't tested here. Each reactant and product is at its lowest found, in a cell of its own with the whole layer. But Ru(CH2CHCHCH2)(PhEt)* was sought by landing the free molecule, so a lower form may lie behind a barrier. A path may pass through such a form, and the values still count from the given one.", "the_layer_alone_in_rev-vdW-DF2": {"copies_by_their_bonds": {"H to 3 Ru": 10, "H to 2 Ru": 10}}, "search": "The learned potential PET-MAD began 32 scans, tried tops in 112 further arrangements of the spectators, and refined the lowest. DFT tried 2 of its lowest paths, and a lower one may exist. Moves between sites, of the spectators too, are taken to be faster than the step.", "known_errors": ["Against 15 barriers of small molecules on Ru, Rh, Ir and NiAl, derived from measurements (three are those of functionals that match molecular beams, one of them RPBE), the mean absolute error was 0.41 eV (46% of the mean size) in rev-vdW-DF2, 0.50 (55%) in r²SCAN+rVV10, 0.35 (39%) in optB88-vdW and 0.16 (18%) in RPBE. On average rev-vdW-DF2 put the 7 from the gas 0.56 eV (77%) too low, the 5 splittings on the surface 0.29 eV (31%) too low and the 3 recombinations 0.28 eV (22%) too high. In rev-vdW-DF2, 29 differences between them of over 0.2 eV (0.87 on average) were 58% off, and 86% had the right sign. So rev-vdW-DF2 missed our pass mark (0.2 eV and 25%, with differences under 50% off and 85% right in sign). RPBE met it. Trends between faces are barely tested. No measured case had a halogen, a precursor or a large ligand, or was on Mo or a silicide.", "In all 26 whole reactions that were checked against tabulated enthalpies (of metal halides, carbonyls and RuO₄), all four methods put the way from the gaseous precursor to the film too far uphill, by a mean 1.6 to 1.9 eV a molecule (47% to 57% of the mean size). Their spread doesn't show this error, and how it's shared among the steps is unknown.", "That check is of clean faces. Among spectators only two values were checked, water's binding among O on Ru and CO's barrier to burning among O on Rh (with 0.44 of a layer, against the measured 0.5), and the mean absolute error was 0.18 eV (20% of the mean size) in rev-vdW-DF2, 0.33 (37%) in r²SCAN+rVV10, 0.18 (21%) in optB88-vdW and 0.27 (30%) in RPBE. These are too few for a pass.", "A lower arrangement may exist. A fragment that is no step's reactant has seldom had such a start.", "Of 161 random states and tops on covered faces, a search twice as long from another seed found one lower by over 0.1 eV for 29 (18%), by 1.12 eV at most, and only a higher one for 25. It found one for 1 of the 2 that had none.", "In 14 random cases with no spin in the narrower cells, VASP's r²SCAN+rVV10 gave the saddles' heights over their two ends within 0.008 eV of this program's on average (1.0% of their mean size), and 0.04 eV at worst."], "outcome": "The top is a saddle that was converged on DFT's forces, with a negative curvature along its mode. DFT relaxations from its two sides gave the structures before and after it. Those could stop at 0.05 eV/Å, so either may be a shelf and no true minimum.", "top_above_the_reactants_eV": {"covered": {"rev-vdW-DF2": 0.47, "r²SCAN+rVV10": 0.45, "optB88-vdW": 0.41, "RPBE": 0.33, "range": "0.14 eV, 34% of their mean size (0.06 eV without RPBE)"}}, "top_above_the_free_molecule_eV": {"covered": {"rev-vdW-DF2": -2.59, "r²SCAN+rVV10": -3.06, "optB88-vdW": -2.41, "RPBE": 0.37, "range": "3.43 eV, 163% of their mean size (0.65 eV without RPBE)", "signs": "differ, but only by RPBE's"}, "clean": {"rev-vdW-DF2": -5.03, "r²SCAN+rVV10": -5.51, "optB88-vdW": -4.98, "RPBE": -2.35}}, "rise_of_the_top_from_the_clean_face_eV": {"rev-vdW-DF2": 2.44, "r²SCAN+rVV10": 2.45, "optB88-vdW": 2.57, "RPBE": 2.71, "range": "0.27 eV, 11% of their mean size (0.13 eV without RPBE)", "signs": "agree"}, "entrance": "PET-MAD pressed the molecule through the layer onto the slab and lifted it off in several ways, and DFT relaxed only the highest point of the lowest one or two, with the height of its centre held and springs that keep its bonds from stretching far, which can raise it. A point whose layer then moved by over 0.8 Å is passed over, so the easiest way in may be lower. It lay 3.3 Å from the slab, and at -0.55 eV against the free molecule in rev-vdW-DF2. So no clear barrier over the gas was seen, but the potential may hide one further in.", "rates": {"about": "By transition-state theory, at kT/h over the highest in free energy of the top and the two sides, with no tunnelling, diffusion or count of equivalent paths. Where two fragments meet, a constant is per site, and is to be multiplied by both coverages. The adsorbate's atoms vibrate harmonically on a rigid slab, with imaginary modes and those under 50 cm⁻¹ raised to that, which understates the entropy of what is loosely bound. They leave out the layer's own vibrations and the entropy of its arrangements. The products apart have no energy here, so no rise to them is counted.", "°C": [200, 300, 400], "forward": {"rev-vdW-DF2_zero_point_change_to_the_top_eV": -0.02, "rev-vdW-DF2_prefactor_over_the_top_at_300_°C_per_s": "1.0e+13", "log10_rate_constant_per_s": {"rev-vdW-DF2": [8.1, 9.0, 9.6], "r²SCAN+rVV10": [8.3, 9.2, 9.8], "optB88-vdW": [8.7, 9.5, 10.1], "RPBE": [9.6, 10.3, 10.7], "range": [1.5, 1.3, 1.1], "range_without_RPBE": [0.6, 0.5, 0.5]}}, "from_the_gas": {"about": "Of an ideal gas that is trapped at every collision, and then either leaves or takes this step, on 15 sites a nm². It assumes a free way to where the path begins, which may be a ready hole in the layer, so the real chance may be orders of magnitude lower.", "collisions_per_site_and_s_at_10_Pa": [5000.0, 4500.0, 4200.0], "log10_chance_per_collision_if_the_way_in_is_free": {"rev-vdW-DF2": [0.0, 0.0, 0.0], "r²SCAN+rVV10": [0.0, 0.0, 0.0], "optB88-vdW": [0.0, 0.0, 0.0], "RPBE": [-9.4, -8.6, -8.1], "range": [9.4, 8.6, 8.1], "range_without_RPBE": [0.0, 0.0, 0.0]}}}, "in_rev-vdW-DF2": {"apart": {"Ru(CH2CHCHCH2)(PhEt)*": "Ru to 5 Ru; C to 1 Ru (×7)"}, "along_the_path": {"before": {"eV_against_the_top_on_the_structures_mesh": -0.24, "parting_Ru1–C9_Å": 2.41, "bonded": "Ru to 5 Ru; C to 1 Ru (×5); C to 2 Ru; H to 1 Ru"}, "top": {"eV_against_the_top_on_the_structures_mesh": 0.0, "parting_Ru1–C9_Å": 3.04, "bonded": "Ru to 5 Ru; C to 2 Ru (×2); C to 1 Ru (×4)"}, "after": {"eV_against_the_top_on_the_structures_mesh": -1.06, "parting_Ru1–C9_Å": 4.05, "bonded": "Ru to 5 Ru; C to 1 Ru (×6)"}}, "at_the_top": {"bonds_to_the_slab_Å": {"Ru1–Ru(s)": [2.58, 2.59, 2.63, 2.71, 2.72], "C2–Ru(s)": [2.34, 2.38], "C5–Ru(s)": [2.21], "C7–Ru(s)": [2.42], "C9–Ru(s)": [2.35], "C22–Ru(s)": [2.23, 2.5], "C24–Ru(s)": [2.25]}, "own_bonds_Å": {"C2–C5": 1.43, "C5–C7": 1.42, "C7–C9": 1.42, "C12–C16": 1.53, "Ru1–C19": 2.19, "C16–C19": 1.5, "Ru1–C20": 2.24, "C19–C20": 1.43, "C20–C22": 1.48, "C22–C24": 1.43, "C24–C26": 1.42, "Ru1–C28": 2.4, "C19–C28": 1.43, "C26–C28": 1.4}, "bader_charge_e": -0.33, "bader_charges_e": {"Ru1": 0.23, "C2": -0.2, "C5": -0.09, "C7": -0.09, "C9": -0.19, "C12": 0.03, "C16": 0.06, "C19": -0.08, "C20": -0.09, "C22": -0.17, "C24": -0.09, "C26": -0.04, "C28": -0.1}, "work_function_eV": {"the_layer_alone": 5.53, "with_it": 4.27}, "wavenumbers_cm-1": "74i 51 64 81 101 112 122 126 134 151 170 186 212 221 244 268 278 286 334 347 365 405 468 475 523 555 566 574 639 647 728 768 783 813 833 851 864 892 897 917 927 935 941 955 961 1008 1029 1037 1057 1060 1063 1133 1164 1171 1216 1222 1267 1294 1305 1340 1356 1367 1383 1409 1423 1435 1443 1451 1452 1462 1477 2691 2906 2924 2939 2960 3006 3010 3015 3043 3052 3059 3063 3071 3078 3086 3096", "to_the_nearest_spectators_Å": ["H23–H(l) 1.96", "H21–H(l) 2.01", "H11–H(l) 2.06"], "structure_Å": "Ru1 0.00 0.00 0.67; C2 4.25 -4.03 1.78; H3 3.25 -4.44 1.94; H4 5.05 -4.70 2.13; C5 4.50 -2.65 2.10; H6 5.49 -2.35 2.42; C7 3.46 -1.68 2.09; H8 3.71 -0.69 2.47; C9 2.16 -1.94 1.59; H10 1.31 -1.41 2.02; H11 1.89 -2.96 1.33; C12 -2.62 0.63 4.39; H13 -2.91 1.67 4.16; H14 -3.51 0.11 4.80; H15 -1.85 0.66 5.18; C16 -2.11 -0.08 3.14; H17 -2.91 -0.11 2.38; H18 -1.86 -1.13 3.36; C19 -0.90 0.61 2.57; C20 -1.00 1.73 1.69; H21 -2.01 2.03 1.37; C22 0.04 2.77 1.63; H23 -0.32 3.83 1.75; C24 1.33 2.46 2.18; H25 2.04 3.25 2.40; C26 1.51 1.17 2.76; H27 2.50 0.91 3.14; C28 0.42 0.32 3.02; H29 0.57 -0.57 3.64; Ru(s) -0.58 1.12 -1.59; Ru(s) 0.75 -1.31 -1.58; Ru(s) -1.85 -1.11 -0.75; Ru(s) 1.37 2.13 -0.05; Ru(s) 2.60 -0.34 -0.08; Ru(s) 4.06 -2.61 -0.07; Ru(s) 5.33 -5.00 -0.09; Ru(s) 0.13 4.54 -0.15; H(l) -0.95 5.49 0.93; H(l) -2.81 3.13 -0.11; H(l) 1.04 -4.24 -0.05"}}, "notes": ["Where a top lies below the reactants or the products, the barrier is only the rise to the higher of those."], "doubts": ["Some of these results are doubtful; see the notes after them."], "notes_on_the_results": {"doubts": ["Ru(CH2CHCHCH2)(PhEt)* has a ring that lies on the surface, and holds its Ru by only one carbon, so it's well on the way to splitting.", "Ru(CH2CHCHCH2)(PhEt)* on the clean face has a ring that lies on the slab, and holds its Ru by only one carbon, so it's well on the way to splitting."]}, "run_times": ["a search for a fragment's layers with the learned potential PET-MAD (140 atoms): 1,670 s on 16 vCPUs (AMD EPYC).", "anneals by molecular dynamics, and relaxations with a learned potential, and not DFT (120 atoms): 63 s on one shared H100.", "relaxations with a learned potential, and not DFT (120 atoms): 1 s on one shared H100.", "rev-vdW-DF2 relaxation of a slab in our DFT code, 4 runs (120 atoms): 158 to 213 s each on 16 vCPUs (AMD EPYC).", "rev-vdW-DF2 single point on a slab in our DFT code, with a search for lower electronic states, 4 runs (120 to 149 atoms): 68 to 868 s each on 16 vCPUs (AMD EPYC, Intel Xeon).", "a search for a fragment's poses with the learned potential PET-MAD (129 atoms): 3,362 s on 16 vCPUs (Intel Xeon).", "a search for a step's saddles with the learned potential PET-MAD, 2 runs (129 to 149 atoms): 2,225 to 2,997 s each on 16 vCPUs (AMD EPYC, Intel Xeon).", "a search for a fragment's poses among spectators with the learned potential PET-MAD (149 atoms): 2,726 s on 16 vCPUs (Intel Xeon).", "rev-vdW-DF2 search for a saddle and its ends in our DFT code, with the learned potential PET-MAD choosing the steps (149 atoms): 2,490 s on 16 vCPUs (Intel Xeon).", "r²SCAN+rVV10 single point on a slab in our DFT code, with a search for lower electronic states, 2 runs (120 to 149 atoms): 318 to 395 s each on 16 vCPUs (AMD EPYC).", "optB88-vdW single point on a slab in our DFT code, with a search for lower electronic states, 2 runs (120 to 149 atoms): 85 to 143 s each on 16 vCPUs (AMD EPYC, Intel Xeon).", "RPBE single point on a slab in our DFT code, with a search for lower electronic states, 2 runs (120 to 149 atoms): 63 to 74 s each on 16 vCPUs (AMD EPYC).", "rev-vdW-DF2 force constants of an adsorbate by finite differences in our DFT code, 5 runs (149 atoms): 1,365 to 3,784 s each on 16 vCPUs (AMD EPYC, Intel Xeon)."]}